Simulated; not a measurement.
{"formula": "TiSnS3", "space_group": "Pnma", "property": "Seebeck coefficient against doping and temperature", "of": {"carriers": "holes"}, "method": {"name": "Boltzmann equation at a constant relaxation time, on r²SCAN's bands with spin–orbit coupling and without rVV10", "program": "The DFT code and BoltzTraP2 26.3.1", "known_error": "In our tests on 18 doped crystals with gaps under 1 eV in r²SCAN, it missed 76 measured coefficients by 24 μV/K in the median, and nine in ten by under 100. Our checks add no k-points between the lines that a note describes, so a value can occasionally be off by several times what they show, above all where many bands cross near an edge, as in a supercell."}, "notes": ["The undoped values hang on the gap, and the coefficient above all on the assumption that electrons and holes have the same relaxation time. At 300 K they hold only for a perfect crystal, since a real one's defects can outnumber so few carriers.", "Each mass is that of one parabolic band with as many holes and the same conductivity or Seebeck coefficient. Those are of the holes alone, and count the undoped crystal's own among them.", "The values without an axis are for grains of all orientations side by side.", "While one sign of carrier conducts, the coefficient depends on how the relaxation time changes with energy, and not on its length. The second set of values has scattering in proportion to the density of states, which in doped crystals missed measurements by more, nearly always falling short, and sometimes had the wrong sign.", "The highest power factor is sought among the dopings of 10¹⁷ to 10²¹ per cm³ that give the coefficient the carriers' own sign, and leave the Fermi level within 0.5 eV of the gap.", "Doping only moves the Fermi level in the static crystal's bands, which is crude at 10²¹ per cm³. Phonon drag and polarons are left out, and whether the crystal can be so doped or so heated isn't calculated."], "caution": "Some of these results are doubtful; see the notes after them.", "values": {"net_doping_per_cm3": [1e+18, 1e+19, 1e+20, 1e+21], "seebeck_coefficient_microvolt_per_K": {"300 K": [483, 289, 116, 21], "600 K": [140, 308, 186, 47], "900 K": [57, 103, 205, 76]}, "seebeck_coefficient_with_scattering_by_density_of_states_microvolt_per_K": {"300 K": [432, 238, 71, -6], "600 K": [302, 296, 133, 6], "900 K": [201, 209, 167, 25]}, "seebeck_coefficient_by_axis_microvolt_per_K": {"a": {"300 K": [478, 282, 105, -5], "600 K": [351, 335, 164, 13], "900 K": [244, 250, 196, 46]}, "b": {"300 K": [490, 297, 128, 37], "600 K": [-81, 247, 206, 68], "900 K": [-99, -40, 201, 96]}, "c": {"300 K": [487, 292, 124, null], "600 K": [400, 366, 196, 39], "900 K": [295, 296, 231, 67]}}, "conductivity_over_relaxation_time_1e18_per_ohm_m_s": {"300 K": [0.046, 0.46, 4.1, 22], "600 K": [0.23, 0.45, 3.5, 20], "900 K": [1.2, 1.3, 3.2, 19]}, "conductivity_over_relaxation_time_by_axis_1e18_per_ohm_m_s": {"a": {"300 K": [0.068, 0.67, 5.8, 19], "600 K": [0.23, 0.57, 4.4, 16], "900 K": [1.0, 1.2, 3.5, 15]}, "b": {"300 K": [0.044, 0.43, 4.1, 32], "600 K": [0.35, 0.51, 3.8, 31], "900 K": [2.1, 2.1, 4.0, 29]}, "c": {"300 K": [0.027, 0.27, 2.5, 15], "600 K": [0.1, 0.26, 2.2, 14], "900 K": [0.54, 0.63, 2.0, 12]}}, "undoped_seebeck_coefficient_microvolt_per_K": {"300 K": 191, "600 K": 89, "900 K": 51}, "undoped_seebeck_coefficient_with_scattering_by_density_of_states_microvolt_per_K": {"300 K": 560, "600 K": 289, "900 K": 199}, "undoped_seebeck_coefficient_by_axis_microvolt_per_K": {"a": {"300 K": 586, "600 K": 341, "900 K": 243}, "b": {"300 K": -219, "600 K": -141, "900 K": -105}, "c": {"300 K": 628, "600 K": 396, "900 K": 294}}, "undoped_conductivity_over_relaxation_time_1e18_per_ohm_m_s": {"300 K": 0.0021, "600 K": 0.22, "900 K": 1.2}, "undoped_conductivity_over_relaxation_time_by_axis_1e18_per_ohm_m_s": {"a": {"300 K": 0.0022, "600 K": 0.21, "900 K": 1.0}, "b": {"300 K": 0.0031, "600 K": 0.35, "900 K": 2.1}, "c": {"300 K": 0.00087, "600 K": 0.093, "900 K": 0.54}}, "undoped_carriers_of_each_sign_per_cm3": {"300 K": 2.9e+16, "600 K": 3.7e+18, "900 K": 2.5e+19}, "fermi_level_below_the_valence_band_top_eV": {"300 K": [-0.08, -0.02, 0.07, 0.29], "600 K": [-0.15, -0.1, 0.03, 0.28], "900 K": [-0.14, -0.12, -0.02, 0.26]}, "conductivity_mass_in_electron_masses": {"300 K": [0.61, 0.62, 0.68, 1.3], "600 K": [0.74, 0.75, 0.81, 1.4], "900 K": [0.92, 0.92, 0.97, 1.5]}, "seebeck_mass_in_electron_masses": {"300 K": [0.93, 0.93, 0.93, 0.69], "600 K": [0.93, 0.93, 0.92, 0.79], "900 K": [0.92, 0.92, 0.92, 0.88]}, "highest_power_factor_over_relaxation_time_1e10_W_per_m_K2_s": {"300 K": 5.8, "600 K": 12, "900 K": 17}, "doping_at_that_power_factor_per_cm3": {"300 K": 6e+19, "600 K": 1e+20, "900 K": 3e+20}, "seebeck_coefficient_at_that_power_factor_microvolt_per_K": {"300 K": 149, "600 K": 161, "900 K": 154}, "gap_of_these_bands_eV": 0.39}, "structure": {"cell": {"a": 8.971, "b": 3.563, "c": 13.435}, "sites": [["Ti", "4c", 0.1566, 0.25, 0.0477], ["Sn", "4c", 0.0454, 0.25, 0.6714], ["S", "4c", 0.0139, 0.25, 0.8946], ["S", "4c", 0.1795, 0.25, 0.4915], ["S", "4c", 0.2581, 0.25, 0.2146]], "relaxed_in": "r²SCAN+rVV10", "starting_structure": "a calculated one from the Alexandria database"}, "ground_state": {"method": "r²SCAN+rVV10", "program": "dft", "energy_above_hull_meV_per_atom": 0, "magnetic_order": "none"}, "notes_on_the_results": {"notes": ["The undoped crystal's own electrons and holes change the coefficient by 10 μV/K or more up to 10¹⁹ per cm³ at 600 K and up to 10²⁰ at 900 K, and the second set's often at heavier doping and lower temperature too. Those values hang on the gap, and on giving electrons and holes the same relaxation time. r²SCAN usually makes a gap too narrow. HSE06 gives these bands a gap of 0.82 eV.", "The bands have a gap of 0.39 eV, against a gap of 0.39 eV without spin–orbit coupling.", "The sums count the calculated bands' states within 1.2 eV of the band edges, with BoltzTraP2's limit on the Fermi function's argument (fd._FD_XMAX) set to 60. For the second set, our script finds the mean squared velocity at each energy in bins of 0.005 meV, on up to eight randomly shifted k-meshes.", "BoltzTraP2 interpolated the bands from 558 k-points that symmetry leaves distinct, and misses further points near the edges by about 1 meV. The crystal's lattice planes lie up to 13.4 Å apart, so each k-point near a band edge was put on a line of 16 across the zone, at right angles to those planes. As a check, the sums were repeated with lines of half as many, and with a Fourier series that is smoother from one line to the next, each time with other random shifts. That changes the given tables of Seebeck coefficients and conductivities by 5% or less, with a coefficient's size taken as at least 86 μV/K and at most 500. Any that it changes by over 5%, or doesn't give, is null, as is an axis's coefficient wherever its conductivity is. So is any mass or power factor that rests on one, or itself changes by over 10%, or whose best doping isn't settled.", "The remaining notes are on the crystal's structure and ground state.", "In r²SCAN+rVV10, a gap as narrow as this crystal's is often half the real one, or less."]}, "run_times": {"this_property": ["r²SCAN single point, 2 runs (20 atoms): 10 s (20 k-points) and 19 s (84 k-points) on 4 vCPUs (AMD EPYC).", "r²SCAN single point with band energies (20 atoms, 60 k-points, bands at 88 k-points): 17 s on 16 vCPUs (AMD EPYC).", "r²SCAN single point with band energies (20 atoms, 60 k-points, bands at 12 k-points): 22 s on 4 vCPUs (AMD EPYC).", "r²SCAN+SOC single point with band energies, 3 runs (20 atoms, 48 k-points): from 48 s (bands at 104 k-points) to 88 s (bands at 24 k-points) on 16 vCPUs, summing to 3.3 min.", "r²SCAN+SOC single point with band energies, 2 runs (20 atoms, 48 k-points): 2.5 min (bands at 193 k-points) and 2.6 min (bands at 192 k-points) on 16 vCPUs (Intel Xeon).", "BoltzTraP2, band interpolation and Boltzmann transport, 3 runs (20 atoms, 21 bands): from 11 s (296 irreducible k-points) to 19 s (558 irreducible k-points) on 4 vCPUs (Intel Xeon), summing to 44 s.", "Together these used 2.4 vCPU-hours."]}}